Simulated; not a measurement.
{"formula": "Rb6NiSi2O8", "space_group": "P-1", "property": "band gap", "method": {"name": "HSE06, without phonons or spin–orbit coupling, but for the values that name the coupling", "program": "dft", "known_error": "In our tests on eight compounds of Cr, Fe, Co or Ni without moments, HSE06's gap was always wider than the measured one, by 0.5 to 2.3 eV, about as much as it lay above plain r²SCAN's."}, "notes": ["If this gap lies between the filled and the empty d levels of Ni, HSE06 may overstate it, since in pyrite it sets such levels over 1 eV farther apart than GW does (Zhang and Jiang, 2021, Front. Chem. 9, 747972).", "Coordinates of k are in the reciprocal axes of the conventional cell."], "values": {"band_gap_eV": 4.37, "gap_type": "direct", "valence_top_at": "Γ", "conduction_bottom_at": "Γ", "least_direct_gap_eV": 4.37, "band_gap_with_spin_orbit_eV": 4.34}, "structure": {"cell": {"a": 6.456, "b": 6.888, "c": 7.704, "alpha": 85.24, "beta": 87.42, "gamma": 69.64}, "sites": [["Rb", "2i", 0.2008, 0.1983, 0.5222], ["Rb", "2i", 0.2739, 0.302, 0.0441], ["Rb", "2i", 0.3434, 0.667, 0.3349], ["Ni", "1a", 0, 0, 0], ["Si", "2i", 0.216, 0.7511, 0.7732], ["O", "2i", 0.0114, 0.0371, 0.2407], ["O", "2i", 0.1709, 0.5505, 0.71], ["O", "2i", 0.237, 0.7428, 0.9891], ["O", "2i", 0.4273, 0.7853, 0.6715]], "relaxed_in": "r²SCAN+U (U = 2.4 eV on Ni)", "starting_structure": "a guess, made by putting other elements into another crystal's structure, and relaxing or resizing it with learned potentials"}, "ground_state": {"method": "r²SCAN+U", "program": "dft", "energy_above_hull_meV_per_atom": 23, "band_gap_eV": 2.85, "magnetic_order": "none"}, "notes_on_the_results": {"notes": ["The valence bands are as high at the zone-boundary point k = (0.5, 0.5, 0), to within 0.01 eV.", "The gap with spin–orbit coupling is HSE06's, less the 0.03 eV that the coupling takes from the gap in r²SCAN on this structure."]}, "run_times": {"this_property": ["HSE06 single point with band energies (17 atoms, 36 k-points, bands at 7 k-points): 31 s on 16 vCPUs (Intel Xeon).", "r²SCAN single point (17 atoms, 36 k-points): 19 s on 4 vCPUs (Intel Xeon).", "r²SCAN single point (17 atoms, 140 k-points): 14 s on 16 vCPUs (Intel Xeon).", "r²SCAN single point with band energies, 2 runs (17 atoms, 36 k-points): 10 s (bands at 53 k-points) and 12 s (bands at 125 k-points) on 16 vCPUs (Intel Xeon).", "r²SCAN+SOC single point with band energies (17 atoms, 36 k-points, with a search for the band edges over many further k-points): 28 s on 16 vCPUs (Intel Xeon).", "Together these used 27 vCPU-minutes.", "Of these, the runs added for a hybrid functional (methods run: HSE06) used 8.3 vCPU-minutes.", "Of these, the runs added for a study of the band edges with spin–orbit coupling (methods run: r²SCAN, r²SCAN+SOC) used 18 vCPU-minutes.", "A calculation may also rest on runs that weren't added for it."]}}